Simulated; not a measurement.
{"formula": "MgRuGe", "space_group": "I4mm", "property": "orbital make-up of the electronic states", "method": {"name": "r²SCAN, with Löwdin's projections of the states", "program": "our DFT code", "known_error": "In our tests on 61 crystals, our DFT code and VASP agreed within 0.05 eV on a centre and 1 point on a share nine times in ten, but another choice of orbitals often changes a share by 10 to 60% of itself, and typically moves a centre by 0.1 eV, or by 0.3 for an early metal's d and 0.7 for a metal's p."}, "notes": ["Our DFT code projects the states on free atoms' orbitals, made orthogonal by Löwdin's method, and our own script averages over energy, so counts and shares are approximate.", "A shell's centre is the mean energy of the middle 80% of its filled states, over all its element's atoms, and its marks are the means around their 10% and 90% points. Its count includes its share of the bonds, so a formally empty shell has one too.", "Energies are from the Fermi level, and states are counted down to −12 eV, or −17 for Ge 4s and Ge 4p. A shell may have gaps between its marks, so its centre is a mean and needn't be a level. Weight in a distant band can pull a mark far out, and the centre too.", "Densities of states are of both spins, and are converged to about 5%, except beside narrow peaks and in dips. Those at the Fermi level are averaged over about 0.1 eV, so beside a steep edge they take in its tail.", "The rest of the states lies in shells that aren't named, such as most elements' outer s, or in no orbital, as between the atoms. Most metals' empty p shells aren't projected on, so their neighbours' counts and shares take in part of that weight."], "structure": {"cell": {"a": 3.166, "c": 9.089}, "sites": [["Mg", "2a", 0, 0, 0], ["Ru", "2a", 0, 0, 0.317], ["Ge", "2a", 0, 0, 0.6893]], "relaxed_in": "r²SCAN", "starting_structure": "a calculated one from the Alexandria database"}, "values": {"filled_shells": {"Ru 4d": {"electrons_per_atom": 7.7, "centre_eV": -2.65, "lower_mark_eV": -5.2, "upper_mark_eV": -1.2}, "Ge 4s": {"electrons_per_atom": 1.5, "centre_eV": -9.31, "lower_mark_eV": -11.3, "upper_mark_eV": -3.2}, "Ge 4p": {"electrons_per_atom": 3.1, "centre_eV": -4.01, "lower_mark_eV": -6.9, "upper_mark_eV": -1.3}}, "states_at_the_fermi_level_per_eV_per_atom": 0.1, "mean_states_per_eV_per_atom_in_ranges_from_the_fermi_level": {"−1.5 to 0 eV": 0.48, "−0.3 to 0 eV": 0.048, "0 to 0.3 eV": 0.23, "0 to 1.5 eV": 0.39}, "shares_at_the_fermi_level_percent": {"Ru 4d": 60, "Ge 4p": 23, "Ge 4s": 6, "the rest": 10}, "states_at_the_fermi_level_per_eV_per_atom_of_its_element": {"Ru 4d": 0.18, "Ge 4s": 0.019, "Ge 4p": 0.071}}, "ground_state": {"method": "r²SCAN", "program": "our DFT code", "energy_above_hull_meV_per_atom": 44, "magnetic_order": "none"}, "notes_on_the_results": {"notes": ["Within 1.5 eV of the Fermi level the density of states, per eV and atom and averaged over about 0.1 eV, is highest (1.37) at −1.30 eV. It stays above half of that from −1.48 to −0.98 eV. Within 1.5 eV of the Fermi level it is lowest (0.043) at −0.15 eV.", "The remaining notes are on the crystal's structure and ground state.", "The crystal lies 44 meV per atom above another structure of this formula, one from OQMD in space group P4/nmm."]}, "run_times": {"this_property": ["Our DFT code, r²SCAN single point with density of states (3 atoms, 12×12×12 k-mesh, 22×22×22 k-mesh for the density of states): 28 s on 4 vCPUs (AMD EPYC)."]}}